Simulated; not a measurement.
{"formula": "Gd2Zn2SbAsO2", "space_group": "P4mm", "property": "magnetic ground state among collinear orders", "method": {"name": "r²SCAN", "program": "dft", "known_error": "On compounds whose moments are Gd's in our tests, it told rightly whether a magnet has a net moment or is an antiferromagnet in 74 of 88, and gave a net moment to 14 of the 68 antiferromagnets. Its competing phases and elements may have used any of our builds. Put on one zero, their energies agreed within 0.13 meV per atom in nine of ten, but about one magnetic run in fifty ended in another state."}, "notes": ["The moments are spins alone, and a site's is that within a sphere whose radius is about 0.4 of its atom's shortest bond.", "A label such as Gd1 counts that element's sites, in the structure's order.", "The values with spin–orbit coupling rest on a further run, with no atom moved and the spins started along c. All the others leave it out.", "With spin–orbit coupling a gap in r²SCAN is usually too narrow, so it needn't be nearer the real one than the gap without."], "caution": "Some of these results are doubtful; see the notes after them.", "values": {"magnetic_order": "ferrimagnetic", "kind_of_order_is_decided_in_this_method": false, "net_moment_μB_per_formula_unit": 0.0, "site_moments_μB": {"Gd1": 6.86, "Gd2": -6.85}, "with_spin_orbit": {"sizes_of_spin_moments_μB": {"Gd": 6.83}}, "without_it_on_the_same_k_points": {"sizes_of_spin_moments_μB": {"Gd": 6.85}}, "list_of_orders": [{"order": "spins opposed in all of the Gd1–Gd2 pairs at 3.60 Å, none of the Gd1–Gd1 pairs at 4.03 Å and none of the Gd1–Gd2 pairs at 7.56 Å", "energy_meV_per_magnetic_atom": -5.3}, {"order": "the ground state's order (spins opposed in all of the Gd1–Gd2 pairs at 3.60 Å, none of the Gd1–Gd1 pairs at 4.03 Å and all of the Gd1–Gd2 pairs at 7.56 Å)", "energy_meV_per_magnetic_atom": -5.3}, {"order": "spins opposed in half of the Gd1–Gd2 pairs at 3.60 Å, all of the Gd1–Gd1 pairs at 4.03 Å and half of the Gd1–Gd2 pairs at 7.56 Å", "energy_meV_per_magnetic_atom": -4.8}, {"order": "parallel spins", "energy_meV_per_magnetic_atom": 0}]}, "structure": {"cell": {"a": 4.032, "c": 9.197}, "sites": [["Gd", "1a", 0, 0, 0], ["Gd", "1b", 0.5, 0.5, 0.2382], ["Zn", "2c", 0.5, 0, 0.6411], ["Sb", "1a", 0, 0, 0.4474], ["As", "1b", 0.5, 0.5, 0.8118], ["O", "2c", 0.5, 0, 0.1196]], "relaxed_in": "r²SCAN", "starting_structure": "a calculated one from the Open Quantum Materials Database"}, "ground_state": {"method": "r²SCAN", "program": "dft", "energy_above_hull_meV_per_atom": 7}, "notes_on_the_results": {"notes": ["By their coarse meshes of k-points, the list's energies can be several meV off.", "The magnetic order is undecided, since the lowest states are too close to rank with confidence. One of them has a net moment of 7.0 μB per formula unit, and the values are for another. Its opposed Gd moments are equal, as in an antiferromagnet, and it counts as ferrimagnetic only because no symmetry relates their sites. Spins are opposed in all of the Gd1–Gd2 pairs at 3.60 Å and in none of the Gd1–Gd1 pairs at 4.03 Å.", "No state is clearly lower than this one, of those found from eight collinear starts. The list's distances and energies, per Gd, are from rougher runs with fewer k-points, on the structure relaxed from parallel spins. With the full k-points, and relaxed only where that promised a gain, this state lies 5.2 meV per Gd below parallel spins. Relaxing this order promised next to no gain, so its structure is the one to which the parallel start relaxed. The list leaves out further states, from −3.9 up.", "Without spin–orbit coupling, a narrow gap in r²SCAN of a compound of Sb, Te, Hg or Tl can be too wide as well as too narrow."]}}